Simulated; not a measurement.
{"material": "Na(110) on BeAl₂O₄(101) (olivine structure)", "family": "metal films on oxides and halides", "design": {"metal": "Na(110)", "substrate": "BeAl2O4(101)"}, "interface": "Na(110) on BeAl₂O₄(101) (olivine structure)", "metal_structure": "bcc", "model": "A clean film on a clean face, at 0 K. It is strained to a common cell with at least six of its atoms to a layer, and never to a smaller one or a multiple of that, even where the two lattices match, so it usually meets the face at many different sites. The work of adhesion is the work to part them, or twice the metal's surface energy if that is less. The contact angle follows from it by the Young–Dupré equation.", "method": "r²SCAN+rVV10 with PAW at 450 eV, in the DFT code. The learned potential PET-MAD searched for the face's reconstruction and the film's placing, and DFT relaxed the lowest that it found, with the ceramic's lower half held and the film's outer layers rigid. There is no dipole correction. Each material's crystal and surface energy, and an insulator's band edges, were calculated once beforehand, and aren't among this design's timed runs.", "check_against_measurements": {"summary": "The work of adhesion was compared with published wetting, mostly read at second hand (Harding 1970, Ogino 1973, Li 1992, Gladkikh 2015, and others). Nearly all is of liquid drops, whose works were divided by 0.78, the median ratio of the liquids' measured tensions to the calculated surface energies. On 46 pairs, changes were 0.73 J/m² off, against 0.84 for predicting none, but changes of substrate alone were no better than predicting none, and Fe, Co and Ni on silica came out about 1 J/m² too low. So the least change is supported only for a change of metal. A single contact angle, fitted to all pairs, does better, at 0.60. Pairs that reacted in the laboratory were left out, though some are allowed here, such as Ti on MgO. The angle was not scored, and the height and the barrier are unchecked. Three pairs that were found later, on Y₂O₃ and BaTiO₃, were missed by 0.4 to 0.6 J/m², and leave those figures nearly as they are. Only 16 of the listed crystals were compared, so the rest are unchecked, as are films of Sb, Bi and compounds.", "properties": {"work of adhesion": {"bar": "missed, with an error in a change of 0.73 J/m² where at most 0.45 was allowed, and 73% of signs right where 80% were needed", "least_change_taken_as_resolved": "0.8 J/m²"}}, "failed": {"a work of adhesion's change between two substrates": "an error in a change of 0.68 J/m², against a bar of 0.45 and 0.60 for predicting no change"}}, "caution": "Some of these results are doubtful; see the notes after them.", "work_of_adhesion_J_per_m2": 0.53, "work_to_part_J_per_m2": 0.95, "work_to_part_before_sides_relax_J_per_m2": 1.72, "work_to_part_by_PET_MAD_J_per_m2": 0.76, "given_back_as_sides_relax_J_per_m2": {"film": 0.13, "ceramic": 0.65}, "contact_angle_degrees": 0, "metal_surface_energy_J_per_m2": 0.26, "ceramic_surface_energy_mean_of_both_faces_J_per_m2": 2.5, "first_layer_above_highest_ceramic_atom_angstrom": 1.37, "first_layer_to_nearest_ceramic_atom": {"Na–Be": {"least_angstrom": 2.81, "mean_angstrom": 2.99, "film_atoms": 9, "film_atoms_near_the_least": 8, "near_means_within_angstrom": 0.35}, "Na–O": {"least_angstrom": 2.2, "mean_angstrom": 2.55, "film_atoms": 9, "film_atoms_near_the_least": 7, "near_means_within_angstrom": 0.35}, "Na–Al": {"least_angstrom": 2.89, "mean_angstrom": 3.31, "film_atoms": 9, "film_atoms_near_the_least": 5, "near_means_within_angstrom": 0.35}}, "in_the_top_angstrom_of_a_cell_of_the_bare_face": "2 Be and 4 O", "area_angstrom2": 113.3, "film_principal_strains": [0.006, -0.0007], "angle_as_laid_between_film_shortest_in_plane_bond_and_face_shortest_repeat_degrees": 0.0, "k_mesh": [3, 3, 1], "electron_barrier_with_HSE06_edges_eV": 3.54, "ceramic_HSE06_gap_on_its_mesh_eV": 8.39, "barrier_range_over_the_middle_atoms_eV": 0.53, "barrier_definition": "The bulk's HSE06 conduction edge, lined up on the electrostatic potential at the slab's middle atoms, less the slab's r²SCAN+rVV10 Fermi level. The range is the span of those atoms' line-ups. That span is between single sites of a thin, relaxed slab, and isn't the mean's error. In 173 test designs the innermost atoms alone moved the mean by at most about 0.25 eV.", "bulk_HSE06_and_r2SCAN_edges_seconds_on_16_CPUs": 66, "crystals": ["BeAl₂O₄ is indexed in Pnma, with a = 9.386 Å, b = 5.464 Å, c = 4.415 Å, as DFT relaxed it. It started from the Crystallography Open Database's entry 9005861, which PET-MAD relaxed first."], "structure_relaxed_by_PET_MAD": {"cell_angstrom": [[-10.372, 0.0, 0.0], [0.0, -10.928, 0.0], [0.0, 0.0, 33.634]], "elements": ["Be", "Be", "O", "O", "O", "O", "Be", "Be", "O", "O", "O", "O", "Al", "Al", "Al", "Al", "O", "O", "O", "O", "O", "O", "O", "O", "Al", "Al", "Al", "Al", "Al", "Al", "Al", "Al", "O", "O", "O", "O", "O", "O", "O", "O", "Al", "Al", "Al", "Al", "O", "O", "O", "O", "Be", "Be", "O", "O", "O", "O", "Be", "Be", "Be", "Be", "O", "O", "O", "O", "Be", "Be", "O", "O", "O", "O", "Al", "Al", "Al", "Al", "O", "O", "O", "O", "O", "O", "O", "O", "Al", "Al", "Al", "Al", "Al", "Al", "Al", "Al", "O", "O", "O", "O", "O", "O", "O", "O", "Al", "Al", "Al", "Al", "O", "O", "O", "O", "Be", "Be", "O", "O", "O", "O", "Be", "Be", "Be", "Be", "O", "O", "O", "O", "Be", "Be", "O", "O", "O", "O", "Al", "Al", "Al", "Al", "O", "O", "O", "O", "O", "O", "O", "O", "Al", "Al", "Al", "Al", "Al", "Al", "Al", "Al", "O", "O", "O", "O", "O", "O", "O", "O", "Al", "Al", "Al", "Al", "O", "O", "O", "O", "Be", "Be", "O", "O", "O", "O", "Be", "Be", "Na", "Na", "Na", "Na", "Na", "Na", "Na", "Na", "Na", "Na", "Na", "Na", "Na", "Na", "Na", "Na", "Na", "Na", "Na", "Na", "Na", "Na", "Na", "Na", "Na", "Na", "Na", "Na", "Na", "Na", "Na", "Na", "Na", "Na", "Na", "Na"], "positions_angstrom": [[-4.685, -4.097, 5.5], [-4.685, -9.561, 5.5], [-4.823, -0.037, 5.797], [-4.823, -5.5, 5.797], [-4.823, -2.692, 5.797], [-4.823, -8.156, 5.797], [-7.535, -4.097, 6.229], [-7.535, -9.561, 6.229], [-9.052, -4.098, 6.188], [-9.052, -9.562, 6.188], [-9.594, -1.366, 6.244], [-9.594, -6.83, 6.244], [-0.918, -1.366, 6.787], [-0.918, -6.83, 6.787], [-5.936, -1.365, 6.508], [-5.936, -6.829, 6.508], [-2.63, -1.365, 6.742], [-2.63, -6.829, 6.742], [-2.621, -4.097, 6.972], [-2.621, -9.561, 6.972], [-7.116, -5.442, 6.949], [-7.116, -10.906, 6.949], [-7.116, -2.753, 6.95], [-7.116, -8.217, 6.95], [-9.011, -5.476, 7.374], [-9.011, -0.012, 7.374], [-9.011, -2.72, 7.374], [-9.011, -8.184, 7.374], [-3.685, -5.478, 7.411], [-3.685, -0.014, 7.411], [-3.685, -2.716, 7.412], [-3.685, -8.18, 7.412], [-0.466, -0.06, 7.964], [-0.466, -5.524, 7.964], [-0.466, -2.672, 7.964], [-0.466, -8.136, 7.964], [-4.872, -1.365, 7.986], [-4.872, -6.829, 7.986], [-4.85, -4.097, 8.235], [-4.85, -9.561, 8.235], [-1.513, -4.098, 8.574], [-1.513, -9.562, 8.574], [-6.643, -4.097, 8.639], [-6.643, -9.561, 8.639], [-8.539, -4.098, 8.664], [-8.539, -9.562, 8.664], [-8.842, -1.366, 8.751], [-8.842, -6.83, 8.751], [-0.083, -1.366, 8.95], [-0.083, -6.83, 8.95], [-2.877, -5.382, 9.176], [-2.877, -10.846, 9.176], [-2.877, -2.813, 9.176], [-2.877, -8.277, 9.176], [-5.576, -1.366, 9.389], [-5.576, -6.829, 9.389], [-3.826, -4.097, 9.554], [-3.826, -9.561, 9.554], [-6.537, -0.096, 9.787], [-6.537, -5.56, 9.787], [-6.537, -2.635, 9.787], [-6.537, -8.099, 9.787], [-9.226, -4.098, 10.092], [-9.226, -9.562, 10.092], [-0.539, -4.098, 10.186], [-0.539, -9.562, 10.186], [-0.815, -1.366, 10.292], [-0.815, -6.83, 10.292], [-2.761, -1.366, 10.375], [-2.761, -6.83, 10.375], [-7.964, -1.366, 10.407], [-7.964, -6.83, 10.407], [-4.586, -1.366, 10.731], [-4.586, -6.83, 10.731], [-4.471, -4.098, 10.99], [-4.471, -9.562, 10.99], [-8.955, -5.379, 11.11], [-8.955, -10.843, 11.11], [-8.955, -2.817, 11.11], [-8.955, -8.281, 11.11], [-0.453, -5.464, 11.482], [-0.453, 0.0, 11.482], [-0.453, -2.732, 11.482], [-0.453, -8.196, 11.482], [-5.639, -5.464, 11.482], [-5.639, 0.0, 11.482], [-5.639, -2.732, 11.482], [-5.639, -8.196, 11.482], [-2.323, -0.084, 11.91], [-2.323, -5.548, 11.906], [-2.323, -2.646, 11.909], [-2.323, -8.113, 11.907], [-6.796, -1.365, 11.992], [-6.796, -6.831, 11.992], [-6.69, -4.097, 12.253], [-6.692, -9.563, 12.259], [-3.322, -4.098, 12.558], [-3.325, -9.561, 12.564], [-8.518, -4.098, 12.578], [-8.518, -9.563, 12.588], [-0.085, -4.097, 12.683], [-0.084, -9.563, 12.681], [-0.359, -1.367, 12.794], [-0.359, -6.829, 12.79], [-2.04, -1.365, 12.888], [-2.043, -6.83, 12.885], [-4.744, -5.369, 13.196], [-4.742, -10.831, 13.203], [-4.74, -2.828, 13.201], [-4.745, -8.294, 13.202], [-7.45, -1.362, 13.42], [-7.45, -6.838, 13.42], [-5.701, -4.1, 13.578], [-5.709, -9.562, 13.595], [-8.401, -0.08, 13.834], [-8.398, -5.543, 13.821], [-8.399, -2.656, 13.821], [-8.4, -8.12, 13.833], [-0.836, -4.096, 14.007], [-0.84, -9.562, 14.002], [-2.44, -4.094, 14.243], [-2.438, -9.563, 14.248], [-2.714, -1.365, 14.337], [-2.72, -6.832, 14.322], [-4.622, -1.362, 14.35], [-4.622, -6.832, 14.353], [-9.76, -1.37, 14.39], [-9.762, -6.827, 14.386], [-6.43, -1.37, 14.751], [-6.432, -6.83, 14.756], [-6.404, -4.102, 14.995], [-6.406, -9.565, 15.018], [-0.449, -5.396, 15.018], [-0.44, -10.864, 15.016], [-0.45, -2.797, 15.027], [-0.444, -8.255, 15.009], [-2.301, -5.463, 15.563], [-2.282, -10.929, 15.578], [-2.293, -2.725, 15.576], [-2.29, -8.193, 15.586], [-7.552, -5.476, 15.558], [-7.561, -10.949, 15.603], [-7.555, -2.727, 15.559], [-7.56, -8.18, 15.602], [-4.121, -0.024, 16.022], [-4.14, -5.488, 15.998], [-4.131, -2.691, 16.029], [-4.132, -8.165, 16.017], [-8.691, -1.384, 16.028], [-8.692, -6.818, 16.026], [-8.637, -4.104, 16.325], [-8.632, -9.562, 16.342], [-5.301, -4.094, 16.432], [-5.287, -9.563, 16.464], [-10.359, -4.103, 16.17], [-10.338, -9.55, 16.14], [-1.692, -4.105, 16.78], [-1.652, -9.562, 16.768], [-2.177, -1.361, 16.854], [-2.187, -6.824, 16.798], [-3.762, -1.349, 16.959], [-3.765, -6.817, 16.942], [-6.448, -5.462, 17.191], [-6.451, -10.935, 17.174], [-6.464, -2.75, 17.166], [-6.457, -8.205, 17.184], [-5.932, -1.385, 17.551], [-5.927, -6.84, 17.582], [-11.944, -6.192, 18.81], [-8.544, -5.957, 18.261], [-15.92, -4.462, 19.407], [-12.136, -10.583, 18.761], [-7.735, -9.571, 18.568], [-14.792, -8.022, 19.842], [-12.359, -2.871, 18.704], [-8.571, -13.205, 18.277], [-15.098, -11.784, 20.096], [-13.483, -5.587, 22.223], [-9.987, -4.345, 21.702], [-6.659, -2.942, 22.346], [-13.302, -9.418, 22.428], [-10.102, -8.008, 21.717], [-6.795, -6.619, 22.065], [-13.222, -13.055, 22.384], [-9.934, -11.638, 21.79], [-6.652, -10.144, 22.356], [-11.699, -6.716, 25.158], [-8.241, -5.502, 25.158], [-15.156, -4.287, 25.158], [-11.699, -10.358, 25.158], [-8.241, -9.144, 25.158], [-15.156, -7.93, 25.158], [-11.699, -3.073, 25.158], [-8.241, -12.787, 25.158], [-15.156, -11.573, 25.158], [-13.427, -5.502, 28.134], [-9.97, -4.287, 28.134], [-6.512, -3.073, 28.134], [-13.427, -9.144, 28.134], [-9.97, -7.93, 28.134], [-6.512, -6.716, 28.134], [-13.427, -12.787, 28.134], [-9.97, -11.573, 28.134], [-6.512, -10.358, 28.134]]}, "structure_relaxed_by_DFT": {"cell_angstrom": [[-10.372, 0.0, 0.0], [0.0, -10.928, 0.0], [0.0, 0.0, 33.634]], "elements": ["Be", "Be", "O", "O", "O", "O", "Be", "Be", "O", "O", "O", "O", "Al", "Al", "Al", "Al", "O", "O", "O", "O", "O", "O", "O", "O", "Al", "Al", "Al", "Al", "Al", "Al", "Al", "Al", "O", "O", "O", "O", "O", "O", "O", "O", "Al", "Al", "Al", "Al", "O", "O", "O", "O", "Be", "Be", "O", "O", "O", "O", "Be", "Be", "Be", "Be", "O", "O", "O", "O", "Be", "Be", "O", "O", "O", "O", "Al", "Al", "Al", "Al", "O", "O", "O", "O", "O", "O", "O", "O", "Al", "Al", "Al", "Al", "Al", "Al", "Al", "Al", "O", "O", "O", "O", "O", "O", "O", "O", "Al", "Al", "Al", "Al", "O", "O", "O", "O", "Be", "Be", "O", "O", "O", "O", "Be", "Be", "Be", "Be", "O", "O", "O", "O", "Be", "Be", "O", "O", "O", "O", "Al", "Al", "Al", "Al", "O", "O", "O", "O", "O", "O", "O", "O", "Al", "Al", "Al", "Al", "Al", "Al", "Al", "Al", "O", "O", "O", "O", "O", "O", "O", "O", "Al", "Al", "Al", "Al", "O", "O", "O", "O", "Be", "Be", "O", "O", "O", "O", "Be", "Be", "Na", "Na", "Na", "Na", "Na", "Na", "Na", "Na", "Na", "Na", "Na", "Na", "Na", "Na", "Na", "Na", "Na", "Na", "Na", "Na", "Na", "Na", "Na", "Na", "Na", "Na", "Na", "Na", "Na", "Na", "Na", "Na", "Na", "Na", "Na", "Na"], "positions_angstrom": [[-4.685, -4.097, 5.5], [-4.685, -9.561, 5.5], [-4.823, -0.037, 5.797], [-4.823, -5.5, 5.797], [-4.823, -2.692, 5.797], [-4.823, -8.156, 5.797], [-7.535, -4.097, 6.229], [-7.535, -9.561, 6.229], [-9.052, -4.098, 6.188], [-9.052, -9.562, 6.188], [-9.594, -1.366, 6.244], [-9.594, -6.83, 6.244], [-0.918, -1.366, 6.787], [-0.918, -6.83, 6.787], [-5.936, -1.365, 6.508], [-5.936, -6.829, 6.508], [-2.63, -1.365, 6.742], [-2.63, -6.829, 6.742], [-2.621, -4.097, 6.972], [-2.621, -9.561, 6.972], [-7.116, -5.442, 6.949], [-7.116, -10.906, 6.949], [-7.116, -2.753, 6.95], [-7.116, -8.217, 6.95], [-9.011, -5.476, 7.374], [-9.011, -0.012, 7.374], [-9.011, -2.72, 7.374], [-9.011, -8.184, 7.374], [-3.685, -5.478, 7.411], [-3.685, -0.014, 7.411], [-3.685, -2.716, 7.412], [-3.685, -8.18, 7.412], [-0.466, -0.06, 7.964], [-0.466, -5.524, 7.964], [-0.466, -2.672, 7.964], [-0.466, -8.136, 7.964], [-4.872, -1.365, 7.986], [-4.872, -6.829, 7.986], [-4.85, -4.097, 8.235], [-4.85, -9.561, 8.235], [-1.513, -4.098, 8.574], [-1.513, -9.562, 8.574], [-6.643, -4.097, 8.639], [-6.643, -9.561, 8.639], [-8.539, -4.098, 8.664], [-8.539, -9.562, 8.664], [-8.842, -1.366, 8.751], [-8.842, -6.83, 8.751], [-0.083, -1.366, 8.95], [-0.083, -6.83, 8.95], [-2.877, -5.382, 9.176], [-2.877, -10.846, 9.176], [-2.877, -2.813, 9.176], [-2.877, -8.277, 9.176], [-5.576, -1.366, 9.389], [-5.576, -6.829, 9.389], [-3.826, -4.097, 9.554], [-3.826, -9.561, 9.554], [-6.537, -0.096, 9.787], [-6.537, -5.56, 9.787], [-6.537, -2.635, 9.787], [-6.537, -8.099, 9.787], [-9.226, -4.098, 10.092], [-9.226, -9.562, 10.092], [-0.539, -4.098, 10.186], [-0.539, -9.562, 10.186], [-0.815, -1.366, 10.292], [-0.815, -6.83, 10.292], [-2.761, -1.366, 10.375], [-2.761, -6.83, 10.375], [-7.964, -1.366, 10.407], [-7.964, -6.83, 10.407], [-4.586, -1.366, 10.731], [-4.586, -6.83, 10.731], [-4.471, -4.098, 10.99], [-4.471, -9.562, 10.99], [-8.955, -5.379, 11.11], [-8.955, -10.843, 11.11], [-8.955, -2.817, 11.11], [-8.955, -8.281, 11.11], [-0.453, -5.464, 11.482], [-0.453, 0.0, 11.482], [-0.453, -2.732, 11.482], [-0.453, -8.196, 11.482], [-5.639, -5.464, 11.482], [-5.639, 0.0, 11.482], [-5.639, -2.732, 11.482], [-5.639, -8.196, 11.482], [-2.324, -0.083, 11.879], [-2.324, -5.549, 11.872], [-2.325, -2.646, 11.874], [-2.324, -8.115, 11.877], [-6.803, -1.365, 11.974], [-6.803, -6.832, 11.974], [-6.695, -4.098, 12.227], [-6.695, -9.563, 12.236], [-3.321, -4.099, 12.557], [-3.328, -9.562, 12.567], [-8.518, -4.099, 12.594], [-8.516, -9.563, 12.605], [-0.088, -4.098, 12.682], [-0.088, -9.562, 12.675], [-0.362, -1.369, 12.784], [-0.363, -6.828, 12.782], [-2.046, -1.366, 12.869], [-2.049, -6.831, 12.868], [-4.743, -5.375, 13.174], [-4.743, -10.839, 13.184], [-4.741, -2.826, 13.175], [-4.745, -8.292, 13.182], [-7.457, -1.36, 13.409], [-7.457, -6.84, 13.409], [-5.698, -4.102, 13.556], [-5.706, -9.566, 13.581], [-8.408, -0.082, 13.814], [-8.407, -5.55, 13.795], [-8.408, -2.65, 13.795], [-8.409, -8.118, 13.813], [-0.809, -4.098, 14.037], [-0.828, -9.56, 14.011], [-2.428, -4.095, 14.2], [-2.43, -9.563, 14.217], [-2.709, -1.361, 14.299], [-2.718, -6.834, 14.289], [-4.624, -1.374, 14.373], [-4.624, -6.835, 14.372], [-9.773, -1.377, 14.4], [-9.774, -6.821, 14.397], [-6.44, -1.372, 14.73], [-6.441, -6.831, 14.732], [-6.415, -4.102, 14.949], [-6.418, -9.566, 14.983], [-0.457, -5.395, 15.036], [-0.446, -10.865, 15.011], [-0.456, -2.802, 15.043], [-0.449, -8.258, 15.01], [-2.318, -5.464, 15.541], [-2.294, -10.933, 15.558], [-2.31, -2.727, 15.545], [-2.301, -8.193, 15.567], [-7.559, -5.471, 15.546], [-7.564, -10.95, 15.592], [-7.564, -2.733, 15.545], [-7.562, -8.182, 15.589], [-4.136, -0.024, 15.959], [-4.166, -5.501, 15.925], [-4.163, -2.677, 15.918], [-4.15, -8.164, 15.946], [-8.696, -1.384, 16.006], [-8.696, -6.82, 16.003], [-8.64, -4.102, 16.245], [-8.637, -9.564, 16.305], [-5.304, -4.092, 16.37], [-5.302, -9.566, 16.426], [-10.387, -4.108, 16.253], [-10.354, -9.555, 16.163], [-1.792, -4.099, 16.732], [-1.694, -9.568, 16.739], [-2.199, -1.366, 16.82], [-2.204, -6.823, 16.771], [-3.789, -1.347, 16.958], [-3.782, -6.832, 16.948], [-6.468, -5.452, 17.147], [-6.461, -10.939, 17.137], [-6.47, -2.761, 17.137], [-6.461, -8.203, 17.145], [-5.891, -1.388, 17.536], [-5.882, -6.83, 17.547], [-12.011, -6.177, 18.794], [-8.594, -5.991, 18.191], [-16.262, -4.319, 19.256], [-12.247, -10.529, 18.745], [-7.714, -9.575, 18.532], [-14.909, -7.896, 19.821], [-12.37, -2.872, 18.662], [-8.604, -13.194, 18.216], [-15.138, -11.714, 20.042], [-13.544, -5.586, 22.152], [-9.963, -4.324, 21.457], [-6.598, -2.901, 22.326], [-13.337, -9.433, 22.33], [-10.098, -8.006, 21.647], [-6.795, -6.546, 22.135], [-13.213, -13.071, 22.304], [-9.916, -11.63, 21.707], [-6.656, -10.092, 22.286], [-11.703, -6.719, 25.086], [-8.246, -5.504, 25.086], [-15.161, -4.29, 25.086], [-11.703, -10.361, 25.086], [-8.246, -9.147, 25.086], [-15.161, -7.933, 25.086], [-11.703, -3.076, 25.086], [-8.246, -12.79, 25.086], [-15.161, -11.575, 25.086], [-13.432, -5.504, 28.062], [-9.974, -4.29, 28.062], [-6.517, -3.076, 28.062], [-13.432, -9.147, 28.062], [-9.974, -7.933, 28.062], [-6.517, -6.719, 28.062], [-13.432, -12.79, 28.062], [-9.974, -11.575, 28.062], [-6.517, -10.361, 28.062]]}, "work_of_adhesion_is_capped": "The calculated work to part is larger than the metal's own work of cohesion, so the work of adhesion is the latter. The work to part is the interface's, and a margin of under about 0.1 J/m² doesn't settle which would break first.", "notes_on_the_results": {"warnings": ["The first layer's atoms have moved sideways against one another by 0.6 Å in rms, so that layer has turned or rearranged under the rest of the film, and the results are for that structure. In PET-MAD this placing takes 0.76 J/m² to part, against a median of 0.75 for all 16."]}, "run_times": ["search of a film's placings with PET-MAD (204 atoms): 250 s on 16 vCPUs (AMD EPYC).", "r²SCAN+rVV10 relaxation of a slab, 5 runs (36 to 204 atoms): 16 to 1,056 s each on 16 vCPUs (AMD EPYC).", "r²SCAN+rVV10 levels of a slab (204 atoms): 186 s on 16 vCPUs (AMD EPYC)."]}